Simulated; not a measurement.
{"material": "amorphous SiO₂/largely crystalline HfO₂ with an oxide layer of 75% Gd and 25% V", "family": "dipole layers between amorphous silica and largely crystalline hafnia", "design": {"dopant": "V", "codopant": "Gd", "share": 75}, "added_cations_1e14_per_cm2": {"Gd": 5.44, "V": 1.81}, "method": "Learned potentials made this structure. NEP89 quenched the two films, and PET-MAD relaxed them, and then, with every mass set to 25 u, melted the middle of the stack at 5000 K, held it at 3200 K for 4.5 ps, cooled it to 1400 K in 9 ps and then to 100 K, and relaxed it. r²SCAN in VASP at 420 eV (PAW, Γ point, dipole correction) then relaxed it for up to 12 steps, towards 0.12 eV/Å. Atoms tagged 0 stayed where the potentials put them, and those tagged 2 moved as one body. A threshold shift is the vacuum step of a blank, which is the same stack with a layer of HfO₂, less this stack's. The learned potential is poor for open 4f shells, so it melted Y in place of Gd, and only the DFT relaxation tells the two apart. There Gd is trivalent, with its 4f electrons held in the core, so their levels are left out of the gap. Our DFT code has no PAW file of Eu, Gd or Yb with 4f in the core, so VASP calculated these cells. The undoped ones are our DFT code's.", "check_against_measurements": "This method missed its check: for six elements, differences between mean shifts were 0.32 V off, where 0.25 was allowed and predicting no change gives 0.44. That supports a large change's direction, and not its size. The other quantities are unchecked. Measured with Gd alone, in other stacks: about −0.35 V from a cap of unknown dose, though +0.11 V without the gate's silicon overlayer (Caraveo-Frescas et al., Applied Physics Letters, 2012). No measured shift was compared for V.", "limits": "There is no silicon channel, gate metal or fixed charge, and the layer was put at the interface by hand. The potentials have no explicit long-range electrostatics. PET-MAD's energies favour large dipoles more than r²SCAN's do, so it probably exaggerates differences between layers. The slab's free faces can set its gap. The melt's height is fixed by an assumed volume for each oxide, which the added thickness mostly repeats.", "note": "This is one small glass. Its step scatters from glass to glass by 0.6 to 1.2 V, depending on the layer, so only the mean of many is a prediction. A state's shares are of its weight inside VASP's PAW spheres, and another division would give other shares.", "zero_of_the_shifts": "The blank only adds HfO₂ to HfO₂, which should shift nothing, yet its vacuum step lies 0.26 ± 0.05 V from that of the stack with no layer, for an unknown cause. So the zero of these shifts is unsure by about that much, and those from the blank were mostly more negative than the measured ones.", "threshold_shift_of_all_cells_V": {"mean": -0.349, "standard_error": 0.066, "cells": 128, "mean_from_the_stack_with_no_layer": -0.084}, "r2SCAN": {"vacuum_step_hafnia_less_silica_eV": -1.921, "slab_gap_eV": 1.317, "highest_filled_state_shares": {"O": 0.94, "Si": 0.01, "Hf": 0.01, "Gd": 0.04, "V": 0.0}, "lowest_empty_state_shares": {"O": 0.17, "Si": 0.0, "Hf": 0.05, "Gd": 0.0, "V": 0.78}, "threshold_shift_V": 0.303, "largest_force_left_eV_per_angstrom": 0.438, "dopants": {"Gd": {"effective_coordination_number": 5.55, "oxygen_bond_angstrom": 2.307, "share_of_its_oxygens_on_Si": 0.48, "share_of_its_oxygens_on_Hf": 0.4}, "V": {"effective_coordination_number": 4.11, "oxygen_bond_angstrom": 1.763, "share_of_its_oxygens_on_Si": 0.11, "share_of_its_oxygens_on_Hf": 0.67}}, "Si_O_Si_bridges": 44, "oxygens_on_one_Si": 9, "O_O_bonds": 0}, "structure_from_the_learned_potentials": {"cell_angstrom": [10.5, 10.5, 30.0], "elements": "O O O O O O Si Si O Si Si O Si Si O O O Si O O O O O Si O Si O O O O O O Si O O Si Si Si O Si O O O O Si O O O Si O O Si Si Si O Si O O O Si O Si O O O Si O O O Si O O O Hf O Hf O O Hf O O O O O Hf Hf O O O O O O Hf O Hf O O O O Hf O O O O O O Hf Hf Hf Hf O O Hf O O O Hf Hf O O O Hf O O O Hf Hf Hf O Hf O O O Hf Hf O O Hf O O O O O Hf O Gd V O O O O Gd O O O O Gd Gd O O V O O Gd O Gd", "tags": "0100101101011100000011111000011001011101100101010000111000100011111111112112211222121222121121121111222111121211222221222121222221211211121121111111111111111111111111", "positions_angstrom": [[6.141, 8.973, 7.692], [10.13, 3.35, 12.003], [9.391, 1.949, 9.452], [10.166, 5.298, 6.646], [0.845, 7.764, 10.295], [6.963, 2.756, 8.804], [8.316, 3.199, 9.592], [2.292, 7.388, 14.001], [1.742, 6.793, 5.874], [4.127, 8.761, 10.899], [8.683, 5.002, 7.252], [8.85, 0.424, 11.505], [8.629, 3.644, 12.503], [6.885, 2.652, 14.974], [5.403, 3.307, 6.846], [3.148, 7.397, 8.05], [1.824, 9.548, 8.375], [3.17, 6.574, 6.646], [3.683, 3.306, 8.824], [4.172, 9.455, 9.441], [5.465, 9.012, 11.859], [8.067, 2.854, 13.845], [9.187, 7.284, 11.717], [3.627, 3.31, 10.554], [4.28, 7.162, 10.575], [0.199, 6.823, 6.396], [8.494, 9.266, 6.968], [4.538, 7.1, 5.917], [6.724, 8.22, 5.396], [4.503, 2.184, 11.443], [5.465, 2.627, 14.072], [7.877, 6.436, 7.03], [0.592, 8.653, 8.962], [2.106, 3.201, 11.196], [10.077, 9.801, 9.445], [9.032, 0.426, 9.895], [0.235, 7.787, 11.797], [5.038, 9.173, 13.398], [7.638, 0.006, 9.206], [7.772, 6.539, 12.178], [3.725, 8.19, 13.76], [3.407, 5.007, 6.897], [8.854, 4.558, 8.825], [1.326, 6.992, 12.744], [5.357, 8.448, 6.335], [8.338, 5.18, 12.866], [4.016, 9.436, 6.677], [2.842, 2.058, 13.45], [8.147, 7.855, 6.186], [7.968, 3.675, 6.566], [6.979, 1.038, 6.858], [7.304, 10.127, 7.679], [4.403, 1.894, 13.051], [5.236, 5.88, 10.31], [5.837, 9.17, 14.789], [4.506, 4.257, 7.813], [0.11, 7.644, 7.798], [5.345, 5.358, 8.726], [7.013, 7.296, 13.358], [3.329, 9.028, 8.125], [9.567, 7.525, 5.418], [6.842, 2.643, 7.194], [7.803, 3.354, 11.12], [0.633, 1.224, 12.766], [2.881, 9.384, 11.693], [9.84, 0.153, 12.74], [4.4, 4.67, 11.011], [5.136, 6.364, 16.261], [6.731, 6.186, 10.93], [1.142, 2.885, 12.547], [0.232, 9.299, 12.447], [4.543, 0.274, 13.453], [10.377, 3.611, 24.602], [1.739, 0.204, 17.309], [10.483, 7.769, 21.04], [10.375, 10.301, 23.076], [5.125, 9.183, 22.789], [6.866, 5.722, 20.989], [5.041, 6.366, 20.461], [5.125, 6.461, 22.59], [5.126, 3.931, 22.78], [6.873, 3.612, 24.599], [3.582, 10.454, 20.873], [8.625, 9.186, 22.784], [5.259, 1.505, 20.4], [6.875, 5.05, 23.07], [10.378, 6.417, 24.542], [10.373, 1.168, 24.553], [6.912, 0.118, 20.884], [1.624, 9.181, 22.785], [10.286, 5.122, 20.892], [5.36, 8.218, 19.709], [1.624, 7.709, 24.173], [3.307, 4.127, 16.857], [3.456, 3.782, 18.971], [8.626, 3.936, 22.788], [8.725, 0.042, 18.879], [0.177, 6.916, 18.82], [1.636, 4.651, 19.196], [6.923, 9.464, 19.102], [5.133, 1.21, 22.592], [8.625, 6.464, 22.587], [3.372, 8.857, 24.604], [6.867, 9.277, 17.143], [3.378, 5.282, 20.9], [1.647, 10.059, 19.393], [6.859, 3.72, 18.302], [1.625, 2.462, 24.178], [8.754, 6.43, 20.502], [5.124, 7.71, 24.176], [0.139, 4.588, 16.91], [10.285, 0.096, 20.956], [10.377, 5.048, 23.07], [3.376, 6.415, 24.546], [1.63, 6.458, 22.588], [10.373, 8.858, 24.6], [3.375, 10.295, 23.075], [10.243, 9.057, 19.498], [6.874, 6.418, 24.544], [6.876, 8.859, 24.602], [8.626, 1.216, 22.592], [1.665, 1.336, 20.413], [1.627, 3.929, 22.784], [8.354, 5.191, 18.878], [3.376, 3.609, 24.601], [3.376, 5.047, 23.071], [8.624, 7.714, 24.172], [5.127, 2.464, 24.174], [3.378, 1.167, 24.545], [8.692, 1.516, 20.319], [1.621, 1.209, 22.595], [8.293, 8.112, 19.595], [5.197, 0.106, 18.892], [6.875, 10.302, 23.077], [10.13, 4.144, 18.77], [6.94, 2.67, 20.354], [2.684, 6.705, 17.419], [8.626, 2.463, 24.179], [5.15, 2.572, 18.521], [0.019, 2.513, 20.169], [6.88, 1.169, 24.553], [2.16, 1.944, 18.405], [3.427, 2.515, 20.594], [1.459, 6.359, 20.402], [0.34, 1.22, 16.328], [8.958, 10.268, 16.222], [3.562, 5.82, 16.355], [3.049, 0.459, 15.842], [1.102, 3.736, 13.919], [1.489, 8.41, 14.967], [5.169, 5.067, 18.934], [6.978, 7.43, 15.466], [8.99, 7.89, 15.95], [8.638, 2.696, 18.482], [2.639, 6.025, 14.837], [3.012, 7.768, 20.168], [2.237, 10.333, 13.573], [5.193, 0.119, 16.409], [3.426, 9.267, 17.849], [0.237, 9.255, 17.457], [3.715, 9.222, 19.499], [6.997, 1.222, 15.766], [9.163, 0.007, 14.15], [1.41, 3.145, 15.849], [6.854, 3.718, 16.253], [0.366, 7.114, 16.603]]}, "structure_after_r2SCAN": {"cell_angstrom": [10.5, 10.5, 30.0], "elements": "O O O O O O Si Si O Si Si O Si Si O O O Si O O O O O Si O Si O O O O O O Si O O Si Si Si O Si O O O O Si O O O Si O O Si Si Si O Si O O O Si O Si O O O Si O O O Si O O O Hf O Hf O O Hf O O O O O Hf Hf O O O O O O Hf O Hf O O O O Hf O O O O O O Hf Hf Hf Hf O O Hf O O O Hf Hf O O O Hf O O O Hf Hf Hf O Hf O O O Hf Hf O O Hf O O O O O Hf O Gd V O O O O Gd O O O O Gd Gd O O V O O Gd O Gd", "tags": "0100101101011100000011111000011001011101100101010000111000100011111111112112211222121222121121121111222111121211222221222121222221211211121121111111111111111111111111", "positions_angstrom": [[6.141, 8.973, 7.692], [10.219, 3.638, 11.755], [9.391, 1.949, 9.452], [10.166, 5.298, 6.646], [0.921, 7.747, 10.259], [6.963, 2.756, 8.804], [8.322, 3.2, 9.571], [2.742, 7.378, 13.799], [1.742, 6.793, 5.874], [4.259, 8.685, 10.844], [8.683, 5.002, 7.252], [8.916, 0.419, 11.477], [8.734, 3.775, 12.393], [7.373, 2.526, 14.816], [5.403, 3.307, 6.846], [3.148, 7.397, 8.05], [1.824, 9.548, 8.375], [3.17, 6.574, 6.646], [3.683, 3.306, 8.824], [4.172, 9.455, 9.441], [5.706, 8.987, 11.552], [8.52, 2.847, 13.7], [9.345, 7.263, 11.739], [3.797, 3.228, 10.532], [4.324, 7.081, 10.555], [0.199, 6.823, 6.396], [8.494, 9.266, 6.968], [4.538, 7.1, 5.917], [6.724, 8.22, 5.396], [4.685, 2.075, 11.364], [5.982, 2.36, 13.91], [7.877, 6.436, 7.03], [0.592, 8.653, 8.962], [2.264, 3.117, 11.108], [10.077, 9.801, 9.445], [9.033, 0.424, 9.871], [0.414, 7.78, 11.79], [5.582, 8.89, 13.19], [7.638, 0.006, 9.206], [7.847, 6.619, 12.03], [4.295, 7.82, 13.524], [3.407, 5.007, 6.897], [8.854, 4.558, 8.825], [1.541, 6.997, 12.719], [5.357, 8.448, 6.335], [8.266, 5.265, 12.862], [4.016, 9.436, 6.677], [3.365, 1.994, 13.59], [8.147, 7.855, 6.186], [7.968, 3.675, 6.566], [6.979, 1.038, 6.858], [7.304, 10.127, 7.679], [4.82, 1.68, 12.966], [5.31, 5.838, 10.291], [6.26, 9.102, 14.661], [4.506, 4.257, 7.813], [0.11, 7.644, 7.798], [5.345, 5.358, 8.726], [7.006, 7.515, 13.087], [3.329, 9.028, 8.125], [9.567, 7.525, 5.418], [6.842, 2.643, 7.194], [7.828, 3.395, 11.102], [0.781, 1.308, 12.498], [3.024, 9.182, 11.745], [10.028, 0.187, 12.606], [4.572, 4.582, 11.027], [5.502, 6.21, 15.988], [6.841, 6.198, 10.805], [1.114, 2.975, 12.27], [0.401, 9.315, 12.366], [4.896, 0.046, 13.234], [11.018, 3.335, 24.165], [2.325, -0.217, 16.937], [11.199, 7.454, 20.54], [11.017, 10.025, 22.64], [5.767, 8.907, 22.352], [7.505, 5.422, 20.576], [5.686, 6.044, 20.056], [5.766, 6.185, 22.153], [5.768, 3.655, 22.343], [7.515, 3.336, 24.162], [4.183, 10.17, 20.492], [9.267, 8.91, 22.347], [5.851, 1.205, 20.02], [7.517, 4.774, 22.633], [11.019, 6.141, 24.105], [11.015, 0.892, 24.117], [7.527, -0.164, 20.506], [2.266, 8.905, 22.348], [10.934, 4.825, 20.533], [5.982, 7.868, 19.291], [2.266, 7.433, 23.737], [3.883, 3.886, 16.498], [4.092, 3.475, 18.582], [9.268, 3.66, 22.351], [9.307, -0.231, 18.522], [0.587, 6.269, 18.441], [2.254, 4.219, 18.86], [7.525, 9.148, 18.811], [5.775, 0.934, 22.156], [9.267, 6.188, 22.15], [4.014, 8.581, 24.167], [7.461, 9.024, 16.864], [4.017, 4.973, 20.468], [2.28, 9.729, 19.039], [7.474, 3.413, 17.982], [2.267, 2.186, 23.742], [9.412, 6.104, 20.049], [5.766, 7.434, 23.74], [0.767, 4.223, 16.521], [10.907, -0.169, 20.544], [11.019, 4.772, 22.634], [4.018, 6.138, 24.109], [2.271, 6.182, 22.151], [11.015, 8.582, 24.164], [4.017, 10.019, 22.639], [10.828, 8.805, 19.176], [7.516, 6.142, 24.108], [7.517, 8.583, 24.166], [9.268, 0.94, 22.156], [2.28, 1.055, 19.979], [2.269, 3.653, 22.347], [8.903, 4.86, 18.496], [4.018, 3.333, 24.164], [4.018, 4.771, 22.634], [9.266, 7.438, 23.735], [5.768, 2.188, 23.738], [4.02, 0.891, 24.108], [9.32, 1.263, 19.912], [2.263, 0.933, 22.159], [8.925, 7.83, 19.254], [5.767, -0.242, 18.59], [7.517, 10.025, 22.641], [10.755, 3.887, 18.356], [7.534, 2.352, 19.948], [3.175, 6.313, 17.454], [9.267, 2.187, 23.742], [5.733, 2.214, 18.115], [0.625, 2.222, 19.781], [7.521, 0.893, 24.116], [2.717, 1.572, 18.006], [4.041, 2.209, 20.183], [2.113, 6.0, 19.931], [0.996, 0.746, 15.819], [9.491, 9.98, 16.015], [3.951, 5.623, 16.149], [3.647, 0.319, 15.622], [1.348, 3.66, 13.683], [2.072, 8.482, 14.799], [5.805, 4.715, 18.566], [7.371, 7.265, 15.288], [9.483, 7.597, 15.553], [9.268, 2.41, 18.096], [2.832, 6.017, 14.782], [3.65, 7.469, 19.875], [2.522, 10.369, 13.479], [5.742, 0.065, 16.242], [4.002, 8.915, 17.467], [0.784, 8.839, 17.205], [4.308, 8.904, 19.133], [7.585, 1.18, 15.707], [9.364, 0.041, 14.008], [2.11, 2.73, 15.418], [7.323, 3.685, 15.988], [0.828, 6.716, 16.226]]}, "run_times": ["melt and quench of 2 cells with the learned potential PET-MAD, 64 runs (166 atoms): 2,123 to 7,068 s each on 4 vCPUs (AMD EPYC, Intel Xeon).", "r²SCAN relaxation in VASP, 128 runs (166 atoms): 1,186 to 7,533 s each on 16 vCPUs (AMD EPYC, Intel Xeon).", "HSE06 single point in VASP, 4 runs (166 atoms): 1,596 to 2,105 s each on 16 vCPUs (AMD EPYC)."]}